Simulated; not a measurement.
{"title": "The residual resistivity of Al6Re (space group Cmcm) with vacancies on sites of Re, 6.1 for each 100 of all its sites, which is 43% of its Re sites", "composition, at.%": {"Al": 91.3, "Re": 8.7}, "the perfect crystal": "Al6Re (space group Cmcm), Cmcm (63)", "series": ["The residual resistivity of Al6Re (space group Cmcm) with vacancies on sites of Re", "The residual resistivity of Al6Re (space group Cmcm) with defects, about 6 for each 100 of all the crystal's sites", "The residual resistivity of aluminides with vacancies on sites of the other element, about 6 for each 100 of all the crystal's sites"], "method": "The Kubo–Greenwood formula, summed by our own script on the levels and velocities of plane-wave PAW DFT in VASP 6.6.1, in r²SCAN, PBEsol and LDA, all on structures that PBEsol relaxed at 400 eV on 2×2×2 k-points. Each method has one self-consistent run on each cell, on 8 other inequivalent k-points, at 400 eV, with a Gaussian smearing of 0.1 eV and the PBE PAW datasets Al and Re. The runs have no spin, and no moments were tried. A periodic cell conducts perfectly by itself, so each one's conductivity, as a mean over directions, was summed with an added scattering rate η of 0.1 to 0.5 eV (a Lorentzian's half width), and fitted to 1/(ρ + aη) + cη. The result is the cells' mean ρ, and the extrapolation is our own. The atoms are at rest, so it leaves out phonons, as well as grain boundaries, surfaces, spin–orbit coupling and localisation beyond the cell.", "structures found by": "Three supercells of different shapes each had 168 Al and 28 Re sites. In each, 12 random Re atoms were taken out. Each cell was shaken and relaxed on the learned potential PET-MAD, and PBEsol then relaxed its atoms and its cell. The disorder is frozen in, and wasn't annealed. We didn't calculate whether the crystal would hold so much, or would hold it in this form, so a real film may instead have other defects, clusters or a second phase.", "our tests": "We compared about 680 of our results with about 3 defects for each 100 sites, in PBEsol, with the dilute limit by another method and program, which they needn't match exactly. In hosts with ample carriers, about 530 defects with no spin gave a median of 0.99 times that limit, with four fifths between 0.78 and 1.22 times, and all between 0.3 and 2.5. Another 70 weak scatterers, whose limit is under 5 µΩ·cm, gave 0.8 to 2.3 times, and 34 that were run with spin 0.2 to 1.9. In semimetals and other hosts with few carriers, 46 gave 0.1 to 3.3 times. That leaves out the cases that we call unresolved and ten whose guests lay in another place, and no larger amount was compared. The functionals share these errors, so their spread is no bound on them.", "lab check": "This method narrowly passed its lab check on crystals. r²SCAN (or PBEsol, for three with moments) was off by a factor of 1.32 on average, where our limit for passing is 1.35, against the measured residual resistivities of 21 crystals with 2 to 26% of vacancies or solutes. It gave 0.6 to 1.3 times the measured value, but 3.5 times for one nitride whose perfect crystal is unstable. It put in the right order all ten pairs that differ only in amount, and whose measured values differ by over 20%. None had interstitials or exchanged atoms, and none was of NiAl, TiN, Ru, Mo, Rh or Ir.", "doubts": ["Some of these results are doubtful; see the notes after them."], "results": {"r²SCAN": {"the residual resistivity, in µΩ·cm": 86.1, "the same from each cell alone, µΩ·cm": [86.5, 82.8, 88.9], "the same from η of 0.2 to 0.6 eV, µΩ·cm": 89.2, "the same for the perfect crystal, which should give zero, µΩ·cm": 10.0, "states at the Fermi level, per eV and atom": 0.34, "the perfect crystal's states there": 0.21}, "PBEsol": {"the residual resistivity, in µΩ·cm": 82.3, "the same from each cell alone, µΩ·cm": [83.3, 78.4, 85.2], "the same from η of 0.2 to 0.6 eV, µΩ·cm": 85.4, "the same for the perfect crystal, which should give zero, µΩ·cm": 11.2, "states at the Fermi level, per eV and atom": 0.37, "the perfect crystal's states there": 0.22}, "LDA": {"the residual resistivity, in µΩ·cm": 82.4, "the same from each cell alone, µΩ·cm": [83.7, 78.6, 85.1], "the same from η of 0.2 to 0.6 eV, µΩ·cm": 85.5, "the same for the perfect crystal, which should give zero, µΩ·cm": 10.8, "states at the Fermi level, per eV and atom": 0.37, "the perfect crystal's states there": 0.23}}, "the methods' range, as % of their mean": 5, "the resistivity over the number of defects for each 100 of all the sites, µΩ·cm": {"r²SCAN": 14, "PBEsol": 13, "LDA": 13}, "each element's rough share of the states at the Fermi level within the atoms' spheres, in r²SCAN, %": {"Al": 60, "Re": 40}, "the relaxed cells, in PBEsol": {"density, g/cm³": 4.07, "the perfect crystal's density, g/cm³": 5.14, "swelling over the perfect crystal with as many sites, % by volume (unsure by 0.5 points or more)": -2.5, "the largest principal strain of any cell against the perfect crystal, at equal volumes, % (unsure by up to 2 points)": 2.0, "rms move of the atoms from their sites, Å": 0.21, "shortest and typical distance from an atom of the first element to the nearest of the second, Å": {"Re–Re": [4.37, 4.5], "Re–Al": [2.48, 2.52], "Al–Al": [2.48, 2.69]}}, "the first cell": {"vectors, Å": [[7.65, 6.507, -8.737], [-11.492, 3.222, -8.773], [0.026, 13.088, 8.812]], "atoms, Å": [["Al", -5.15, 13.11, -0.01], ["Al", -2.46, 13.15, 4.54], ["Al", -2.47, 12.99, 0.05], ["Al", 2.41, 19.4, -4.35], ["Al", 3.94, 17.3, -3.47], ["Al", -3.74, 15.45, 0.93], ["Al", 3.81, 17.24, -0.86], ["Al", -3.82, 15.44, 3.63], ["Al", -2.38, 11.12, 2.29], ["Al", 2.52, 8.12, -10.99], ["Al", -5.22, 11.13, 2.14], ["Al", -2.36, 1.73, -2.03], ["Al", -1.38, 16.47, -8.69], ["Al", 1.42, 16.52, -4.34], ["Al", -6.23, 9.9, -0.05], ["Al", -1.34, 16.36, -4.45], ["Al", 0.02, 13.94, -3.59], ["Al", -7.63, 12.13, 0.72], ["Al", -0.03, 13.92, -0.89], ["Al", -0.04, 18.59, -5.38], ["Al", 1.32, 14.66, -6.48], ["Al", -1.42, 18.23, -2.14], ["Al", -1.46, 14.53, -6.67], ["Al", 1.42, 18.25, -2.11], ["Al", -1.32, 16.39, 0.04], ["Al", 1.36, 3.0, -4.3], ["Al", 1.36, 16.32, 0.06], ["Al", -1.35, 3.1, -4.29], ["Al", -0.01, 13.78, 5.68], ["Al", -0.03, 5.69, -7.71], ["Al", 0.02, 1.06, -0.36], ["Al", 0.02, 5.45, -4.98], ["Al", 1.42, 14.38, 2.21], ["Al", -1.34, 5.18, -2.15], ["Al", -1.35, 14.36, 2.2], ["Al", 1.39, 5.17, -2.26], ["Al", -5.19, 6.41, -8.79], ["Al", -2.49, 6.42, -4.35], ["Al", -2.43, 6.48, -8.75], ["Al", -5.16, 6.53, -4.3], ["Al", -3.81, 3.97, -3.19], ["Al", -3.96, 8.86, -7.99], ["Al", 3.72, 10.97, -9.05], ["Al", -3.73, 8.88, -5.29], ["Al", -2.45, 4.53, -6.47], ["Al", -5.12, 8.45, -2.16], ["Al", -5.21, 4.53, -6.51], ["Al", -2.4, 8.49, -2.31], ["Al", -1.45, 9.58, -8.83], ["Al", 1.35, 9.87, -4.44], ["Al", 1.36, 9.54, -8.83], ["Al", -1.33, 9.97, -4.41], ["Al", -0.02, 7.55, -3.66], ["Al", 0.07, 11.89, -8.43], ["Al", 0.09, 7.37, -0.92], ["Al", 0.01, 12.32, -5.57], ["Al", 1.35, 7.86, -6.51], ["Al", -1.36, 11.76, -2.2], ["Al", -1.38, 7.81, -6.46], ["Al", 1.38, 11.75, -2.15], ["Al", -1.32, 9.8, 0.06], ["Al", -10.09, 13.03, -4.24], ["Al", 1.36, 9.78, 0.07], ["Al", -1.37, 9.62, 4.45], ["Al", -3.7, 17.17, -12.1], ["Al", 0.06, 12.17, 0.94], ["Al", -3.78, 17.54, -9.49], ["Al", 0.07, 12.25, 3.6], ["Al", 1.4, 7.83, 2.29], ["Al", 6.26, 18.06, -2.17], ["Al", -1.42, 7.91, 2.21], ["Al", -10.1, 14.86, -2.18], ["Al", 2.41, 13.3, -8.7], ["Al", 5.27, 13.23, -4.26], ["Al", -2.39, 6.71, 0.05], ["Al", 2.51, 12.96, -4.49], ["Al", 3.86, 10.64, -3.49], ["Al", -3.82, 8.9, 0.97], ["Al", 3.88, 10.67, -0.8], ["Al", 3.73, 15.33, -5.17], ["Al", 5.05, 11.47, -6.48], ["Al", 2.43, 15.0, -2.22], ["Al", 2.31, 11.27, -6.7], ["Al", 5.27, 15.0, -2.08], ["Al", 2.46, 13.07, 0.05], ["Al", -6.2, 16.34, -4.48], ["Al", -6.3, 16.38, -8.76], ["Al", 2.48, 13.27, 4.56], ["Al", -7.67, 14.26, -3.73], ["Al", 3.82, 15.34, 0.95], ["Al", -7.63, 14.07, -1.07], ["Al", 3.89, 15.3, 3.54], ["Al", -6.22, 14.54, -6.72], ["Al", -9.1, 5.04, -10.67], ["Al", 2.45, 11.34, 2.31], ["Al", -6.34, 18.06, -2.12], ["Al", 6.25, 16.42, 0.11], ["Al", -2.44, 19.45, -4.34], ["Al", -2.4, 19.71, -8.76], ["Al", -5.2, 19.43, -4.23], ["Al", -3.84, 17.24, -3.45], ["Al", -3.81, 21.7, -7.61], ["Al", -3.82, 17.32, -0.85], ["Al", -3.91, 8.56, -13.76], ["Al", -2.42, 17.83, -6.62], ["Al", -5.27, 8.37, -10.88], ["Al", -5.18, 17.79, -6.6], ["Al", -2.52, 8.24, -10.98], ["Al", 2.38, 6.35, -8.75], ["Al", -6.32, 9.8, -13.15], ["Al", 5.28, 6.2, -8.71], ["Al", 2.49, 6.62, -4.37], ["Al", -7.68, 7.29, -12.25], ["Al", 3.94, 8.53, -8.38], ["Al", -7.55, 7.39, -9.56], ["Al", 3.8, 9.07, -5.57], ["Al", 5.25, 17.63, 2.38], ["Al", 2.46, 8.5, -2.17], ["Al", 2.4, 4.52, -6.43], ["Al", -6.28, 11.68, -11.02], ["Al", 2.48, 6.52, 0.09], ["Al", -6.26, 9.53, -4.3], ["Al", -6.33, 9.98, -8.75], ["Al", -9.09, 9.48, -4.32], ["Al", -7.62, 7.36, -3.18], ["Al", -7.73, 12.28, -7.58], ["Al", -0.08, 14.29, -9.32], ["Al", -7.59, 11.89, -4.73], ["Al", -6.29, 7.78, -6.61], ["Al", -8.95, 11.6, -2.16], ["Al", -9.01, 7.8, -6.54], ["Al", -6.18, 11.72, -2.29], ["Al", -1.39, 3.4, 0.14], ["Al", -2.43, 13.16, -13.0], ["Al", -10.13, 6.67, -8.66], ["Al", 6.25, 9.79, -4.5], ["Al", -3.8, 10.88, -12.55], ["Al", -0.04, 5.63, 0.99], ["Al", -3.78, 10.69, -9.87], ["Al", -0.11, 5.53, 3.6], ["Al", -10.1, 4.64, -6.53], ["Al", -5.26, 14.84, -10.92], ["Al", 6.19, 7.93, -6.62], ["Al", -2.44, 14.93, -10.8], ["Al", -5.24, 12.79, -8.78], ["Al", -2.47, 13.06, -4.46], ["Al", -2.45, 12.9, -8.89], ["Al", -5.15, 13.27, -4.41], ["Al", -3.87, 10.73, -3.59], ["Al", -3.9, 15.21, -8.35], ["Al", -3.77, 10.65, -0.94], ["Al", -3.75, 15.61, -5.54], ["Al", -2.48, 11.11, -6.66], ["Al", -5.22, 15.03, -2.17], ["Al", -5.22, 11.12, -6.39], ["Al", -2.4, 15.02, -2.14], ["Al", -9.02, 16.17, 0.11], ["Al", -6.32, 3.25, -4.23], ["Al", -6.25, 16.28, 0.05], ["Al", -1.43, 9.62, -13.11], ["Al", 0.02, 7.4, -12.31], ["Al", -7.79, 5.53, -7.88], ["Al", -0.03, 7.37, -9.7], ["Al", -7.68, 5.6, -5.14], ["Al", -6.22, 14.35, 2.26], ["Al", -1.24, 11.38, -11.01], ["Al", -1.41, 20.86, -6.45], ["Al", 1.52, 11.55, -10.83], ["Re", -3.8, 13.3, 2.27], ["Re", 0.02, 16.07, -2.21], ["Re", 0.01, 16.56, 2.28], ["Re", 0.0, 2.96, -2.05], ["Re", -3.84, 6.73, -6.57], ["Re", -3.75, 6.24, -2.09], ["Re", -0.05, 10.06, -6.68], ["Re", 0.01, 9.57, -2.18], ["Re", 0.05, 10.05, 2.35], ["Re", 3.81, 12.82, -2.17], ["Re", 3.79, 6.74, -6.6], ["Re", -7.69, 9.48, -10.95], ["Re", -7.65, 10.03, -6.43], ["Re", -3.83, 13.33, -6.67], ["Re", -3.79, 12.85, -2.2], ["Re", -7.63, 3.44, -6.52]]}, "notes_on_the_results": {"doubts": ["The perfect crystal should give zero, but gives 10 µΩ·cm in r²SCAN, 11 µΩ·cm in PBEsol and 11 µΩ·cm in LDA, as the fit can take low transitions between a crystal's own bands for scattering, and a distorted host may truly scatter. This value may be too high by about as much.", "Even with no defects, the shaken crystal's atoms ended 0.09 Å (rms) from the sites that another functional gave, though it has no imaginary phonon in our other runs. "]}, "run_times": ["relaxations with the learned potential PET-MAD, and not DFT, 4 runs (184 to 196 atoms): 60 to 143 s each on 4 vCPUs (AMD EPYC, Intel Xeon).", "PBEsol relaxation, in VASP, 6 runs (184 to 196 atoms): 238 to 3,373 s each on 32 vCPUs (AMD EPYC, Intel Xeon).", "r²SCAN single point with optical matrix elements, in VASP, 6 runs (184 to 196 atoms): 950 to 2,545 s each on 32 vCPUs (AMD EPYC, Intel Xeon).", "PBEsol single point with optical matrix elements, in VASP, 6 runs (184 to 196 atoms): 906 to 1,283 s each on 32 vCPUs (AMD EPYC, Intel Xeon).", "LDA single point with optical matrix elements, in VASP, 6 runs (184 to 196 atoms): 743 to 1,719 s each on 32 vCPUs (AMD EPYC, Intel Xeon)."]}